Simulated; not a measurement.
{"formula": "Na2SnBr6", "space_group": "P-31m", "property": "relaxed structure and formation energy", "method": {"name": "r²SCAN+rVV10", "program": "dft", "known_error": "On layered crystals in our tests, it missed measured formation enthalpies by 0.08 eV per atom and volumes by 1.9% on average. Its competing phases and elements may have used any of our builds. Put on one zero, their energies agreed within 0.13 meV per atom in nine of ten, but about one magnetic run in fifty ended in another state."}, "notes": ["A learned potential took the relaxation's first steps, and DFT finished it. No distortion of lower symmetry was looked for, except any that an order of spins or orbitals brings, so the crystal may be unstable against one.", "The values with spin–orbit coupling rest on a further run, with no atom moved. All the others leave it out.", "The hull is built from a list of measured and predicted phases of these elements, in the same method. Most of those were relaxed by a learned potential and then loosely by DFT, which in a few left the potential's cell as it was.", "The formation energy is relative to bcc Na, grey Sn and solid Br₂.", "The gap of a halide in r²SCAN+rVV10 is typically 25 to 35% too narrow, by our tests."], "structure": {"cell": {"a": 7.082, "c": 6.402}, "sites": [["Na", "2c", "1/3", "2/3", 0], ["Sn", "1a", 0, 0, 0], ["Br", "6k", 0.3017, 0, 0.2405]], "relaxed_in": "r²SCAN+rVV10", "before_relaxation": {"source": "a calculated one, made by putting other elements into a structure from the Materials Project or the Crystallography Open Database and relaxing it with the learned potential PET-OMat", "space_group": "P-31m", "cell": {"a": 7.31, "c": 6.941}, "sites": [["Na", "2c", "1/3", "2/3", 0], ["Sn", "1a", 0, 0, 0], ["Br", "6k", 0.2969, 0, 0.2225]]}}, "values": {"formation_energy_eV_per_atom": -1.217, "energy_above_hull_meV_per_atom": 8, "cohesive_energy_eV_per_atom": 2.84, "band_gap_eV": 2.24, "gap_is_direct": true, "least_direct_gap_eV": 2.24, "density_g_per_cm3": 3.85, "volume_Å3_per_atom": 30.9, "magnetic_order": "none", "formation_energy_with_spin_orbit_eV_per_atom": -1.214, "band_gap_with_spin_orbit_eV": 2.15, "least_direct_gap_with_spin_orbit_eV": 2.15, "dimensions_of_bonding": 2, "is_polar": false, "nearest_neighbours_Å": {"Sn–Br": 2.63, "Na–Br": 2.92}, "neighbours": {"Na": "6 Br at 2.92 Å [NaBr₆ octahedron, angles 80 to 95°]", "Sn": "6 Br at 2.63 Å [SnBr₆ octahedron]", "Br": "1 Sn at 2.63 Å and 2 Na at 2.92 Å"}, "lowest_mixture_of_other_formulas": [{"formula": "SnBr4", "space_group": "P2_1/c", "share_of_atoms": 0.556, "formation_energy_eV_per_atom": -0.744, "structure_is_from": "the Materials Project"}, {"formula": "NaBr", "space_group": "Fm-3m", "share_of_atoms": 0.444, "formation_energy_eV_per_atom": -1.8, "structure_is_from": "the Materials Project"}], "energy_above_that_mixture_meV_per_atom": -4}, "notes_on_the_results": {"notes": ["Through its 6 Br, Na shares edges with 3 Na and 3 Sn. Through its 6 Br, Sn shares edges with 6 Na.", "The strongest bonds, judged by their lengths, form layers, and the shortest contact between those is Br–Br at 3.95 Å.", "The crystal lies 8 meV per atom above another structure of this formula, one built by analogy with a form of K₂SnBr₆, in space group P2_1/c. That structure has a formation energy of −1.226 eV per atom and 28.6 Å³ per atom, and is listed with 18 atoms in its primitive cell. On its own mesh of k-points, that structure's gap is 2.4 eV in r²SCAN+rVV10.", "No moments survive from a start with parallel spins.", "The band gap is direct, at Γ."]}, "run_times": {"relaxation_and_ground_state": ["r²SCAN+rVV10 single point, 2 runs (9 atoms): 6 s (3×3×3 k-mesh) and 19 s (4×4×4 k-mesh, spin-polarised) on 4 vCPUs (Intel Xeon).", "r²SCAN+rVV10 relaxation (9 atoms, 4×4×4 k-mesh, 6 steps): 29 s on 4 vCPUs (Intel Xeon).", "r²SCAN+rVV10 relaxation (9 atoms, 150 k-points, 2 steps): 5 s on 16 vCPUs (AMD EPYC).", "r²SCAN+rVV10 single point with band energies, 2 runs (9 atoms, 4×4×4 k-mesh): 5 s (bands at 4 k-points) and 21 s (bands at 48 k-points) on 4 vCPUs.", "r²SCAN+rVV10+SOC single point with band energies (9 atoms, 3×3×3 k-mesh, bands at 9 k-points): 8 s on 16 vCPUs (Intel Xeon).", "Together these used 8.8 vCPU-minutes."]}}